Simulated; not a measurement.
{"formula": "Li2CoCr2O6", "space_group": "C2/m", "property": "electric field gradients and quadrupole couplings", "method": {"name": "r²SCAN+U (U = 2.3 eV on Co and 1 eV on Cr)", "program": "dft", "known_error": "In our tests on 74 crystals, none a known magnet or with a U, 83 quadrupole couplings lay typically 10% from the measured ones, but small ones can be far off, and in four salts with nearly degenerate d orbitals Fe's Mössbauer splittings were mostly 1.6 to 3 times too large."}, "notes": ["The gradients are for atoms at rest. Vzz is the tensor's principal value of largest size. A coupling is the size of eQVzz/h, for the isotope's tabulated quadrupole moment Q (Stone, IAEA, INDC(NDS)-0833, 2021). A site's number counts its element's sites in the structure's order.", "The gradients are those of the magnetic state, whose order, uneven filling of the orbitals or slight distortion can give a site a gradient or an asymmetry that the structure's symmetry forbids. Where it makes a site's atoms differ, the largest is given. An NQR line leaves out the hyperfine field of that order, which would split it.", "The remaining notes are on the crystal's structure and ground state.", "r²SCAN+U can choose the wrong magnetic order, or give one to a crystal that really has none."], "caution": "Some of these results are doubtful; see the notes after them.", "values": {"sites": {"Li": {"Vzz_1e21_V_per_m2": 0.05, "asymmetry": 0.96, "isotope": "7Li", "quadrupole_coupling_size_MHz": 0.045, "highest_NQR_line_MHz": 0.026}, "Co": {"Vzz_1e21_V_per_m2": -1.59, "asymmetry": 0.7, "Vzz_axis": "at 51° to its shortest bond (to O)", "isotope": "59Co", "quadrupole_coupling_size_MHz": 16.2, "highest_NQR_line_MHz": 3.29}, "Cr": {"Vzz_1e21_V_per_m2": 4.41, "asymmetry": 0.5, "isotope": "53Cr", "quadrupole_coupling_size_MHz": 16.0, "highest_NQR_line_MHz": 8.33}, "O1": {"Vzz_1e21_V_per_m2": 3.06, "asymmetry": 0.42, "isotope": "17O", "quadrupole_coupling_size_MHz": 1.89, "highest_NQR_line_MHz": 0.551}, "O2": {"Vzz_1e21_V_per_m2": -0.98, "asymmetry": 0.48, "isotope": "17O", "quadrupole_coupling_size_MHz": 0.604, "highest_NQR_line_MHz": 0.174}, "O3": {"Vzz_1e21_V_per_m2": -3.66, "asymmetry": 0.42, "isotope": "17O", "quadrupole_coupling_size_MHz": 2.26, "highest_NQR_line_MHz": 0.657}}}, "structure": {"cell": {"a": 12.614, "b": 2.873, "c": 5.808, "beta": 104.84}, "sites": [["Li", "4i", 0.3474, 0, 0.1855], ["Co", "2a", 0, 0, 0], ["Cr", "4i", 0.3392, 0, 0.6662], ["O", "4i", 0.1579, 0, 0.1001], ["O", "4i", 0.1765, 0, 0.5689], ["O", "4i", 0.4934, 0, 0.7817]], "relaxed_in": "r²SCAN+U (U = 2.3 eV on Co and 1 eV on Cr)", "starting_structure": "a calculated one from the Materials Project"}, "ground_state": {"method": "r²SCAN+U", "program": "dft", "energy_above_hull_meV_per_atom": 75, "magnetic_order": "ferromagnetic", "kind_of_order_is_decided_in_this_method": false}, "notes_on_the_results": {"notes": ["By Löwdin's projections, Co's d orbitals hold 7.31 electrons, and dxy + dx²−y² − (dxz + dyz)/2 − dz² is −0.11, with z along the axis of Vzz. These counts move charge from anions to cations, so they compare only between sites with like neighbours, and to about 0.03 electron. A positive imbalance makes Vzz more positive, but uneven p orbitals, which aren't counted, often outweigh it.", "At Li, Cr, O1, O2 and O3, a coarser mesh of k-points may change the gradient by up to a quarter, or by 0.04 × 10²¹ V/m² where it is small.", "Where the asymmetry is near 1, Vzz's sign and axis say little.", "The remaining notes are on the crystal's structure and ground state.", "The magnetic order is undecided, since the lowest states are too close to rank with confidence.", "The electrons with a U may settle in several states, and this is the lowest that a search found in this cell.", "The ground state's Fermi level lies about 0.5 eV below a gap of about 2.1 eV, with 1 hole between them for every 11 atoms.", "The crystal comes out as a metal with its U, which suits insulators: a U favours moments, and an order of charges or orbitals that would open a gap can be missed."]}, "run_times": {"this_property": ["r²SCAN+U single point with electric field gradients, 2 runs (11 atoms, spin-polarised): 58 s (2,112 k-points) and 69 s (972 k-points) on 16 vCPUs.", "r²SCAN+U single point (11 atoms, 960 k-points, spin-polarised): 95 s on 16 vCPUs (Intel Xeon).", "Together these used 59 vCPU-minutes."]}}